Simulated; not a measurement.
{"property": "XPS core-level shifts at a defect", "host": "orthorhombic Si₂N₂O", "formula": "Si2N2O", "space_group": "Cmc2_1", "defect": "F on a site of O next to a vacancy of Si", "symbol": "F_O–v_Si(-3)", "charge": -3, "series": ["Core-level shifts of F in orthorhombic Si₂N₂O", "Core-level shifts of the host's atoms around a guest on a site of O next to a vacancy of Si in orthorhombic Si₂N₂O"], "method": "Every value is calculated by DFT, and not measured, in the plane-wave PAW program VASP 6.6.1. The cell has 160 sites, on a lattice from r²SCAN in our DFT code, with one mean-value k-point, a cutoff of 410 eV and the PAW files F, N, O and Si_GW. The start is the lowest state of this charge in an earlier search of many sites, shapes and spins, in r²SCAN and HSE06. Its relaxation is in the meta-GGA r²SCAN, as a closed shell. That state's bonds, charges and core levels are used to choose at most three atoms, within 5.5 Å of the defect. On that structure, r²SCAN, the screened hybrid HSE06 and the GGA PBEsol give each one's binding energy as the difference of two total energies (ΔSCF), without and with a whole core hole. Its electron leaves the cell, the valence electrons relax, and the atoms and the other core electrons are held. The hole has no spin, and there is no spin–orbit coupling. Such an energy holds a constant of the PAW file, so only its shift is given, from a reference in the same supercell. Our own code aligns each cell with the perfect one by its far atoms' core levels, and takes out the potential of a charged defect's images, as Kumagai and Oba's point charges (Phys. Rev. B 89, 195205) in the crystal's calculated static permittivity. Bader charges are from critic2, with the smooth valence density summed in the whole density's basins, so they can differ from all-electron ones. The warm-ups start from neutral atoms' density, which in a charged cell draws a harmless warning from VASP's mixer (BRMIX).", "definitions": "A positive shift is to a higher binding energy. It's that between two peaks of one sample, with one Fermi level, in the limit of few defects. A defect that moves the Fermi level also moves all the peaks together, which isn't counted. A charged defect's own potential is counted, with no screening by free carriers or by a nearby defect of the other sign. The initial-state part is from the Kohn–Sham core level in the ground state, and the screening part is the rest, which is negative where the electrons screen the hole better than at the reference. The final state is the one that an SCF with a closed shell reached, and there are no satellites, widths or intensities. Few atoms lie beside a dilute defect, so a shift doesn't show that its peak could be seen. A small v is a vacancy.", "lab_check": "This method missed its lab check, whose mark was a mean miss of 25%. On 36 shifts of a host's atom with one or two known bonds changed, r²SCAN's mean miss was 0.63 eV, or 56% of the measured shifts' mean size (59% in HSE06 and 52% in PBEsol). Of the 34 that were measured at 0.3 eV or more, it gave 33 the right sign and 1 almost no shift, but it gave the smaller shift of Si–H in silicon the wrong sign. All are lines of O, C, Si, Ge or As, so no metal's line was checked, and none was measured at a lone defect in a bulk crystal. They are of the same bond at a surface, at an interface or in a film, where its strain, screening and charge differ. Our shift was too large in 13 of the 14 where our defect was charged (mostly O–H), and too small in 15 of the 22 where it was neutral. On 6 shifts between two forms of a guest, mostly in heavily doped or implanted samples, r²SCAN's mean miss was 2.55 eV (89%), with every sign right. Most of that miss is from two shifts in SiO₂ between forms of opposite charge, which it made about 2.5 times too large.", "known_error": "In our tests in r²SCAN, a cell about twice as large moved 35 shifts at 16 charged defects by a mean 0.02 eV (1.5% of their mean size) and at most 0.08, and 12 shifts at 6 neutral ones by a mean 0.04 eV (6%) and at most 0.15, at a deep defect in silicon. A cutoff of 600 eV with harder PAW files for the light elements moved 20 shifts by a mean 0.01 eV (0.7%). Like atoms' core levels in the perfect cells differ by up to 0.04 eV, and mostly by under 0.01, so a shift of under 0.1 eV means little. Searching 61 defects again, with three times the random moves, found a lower state at 7 of their 183 stable charges (4%).", "notes": ["In our tests on a few gas molecules, the frozen core of this PAW file for Si made Si 2p shifts about 10% larger than all-electron ΔSCF's in PySCF with bonds to F or Cl, and about 20% with bonds to O."], "lines": [{"line": "F 1s", "atom": "F1", "which": "the defect's own F", "neighbours_in_r²SCAN": "1 Si at 1.58 Å", "Bader_charge_in_r²SCAN_e": -0.85, "against": "the line of F_O(+1) in the same crystal", "shift_eV": {"r²SCAN": -4.94, "HSE06": -4.94, "PBEsol": -4.77}, "agreement_between_methods": "The three methods agree on the sign. They span 0.17 eV, or 3% of their mean size.", "parts_in_r²SCAN_eV": {"initial_state": -5.25, "screening": 0.31}, "alignment_and_images_included_in_r²SCAN_eV": -2.24, "reference_sites_in_r²SCAN": [{"neighbours": "2 Si at 1.79 Å", "Bader_charge_e": -0.92}]}, {"line": "Si 2p", "atom": "Si2", "which": "the Si whose bonds the defect changes most, or one of several such, which is on or near a site of its own, 1.6 Å from the nearest part of the defect", "neighbours_in_r²SCAN": "1 F at 1.58 Å and 3 N at 1.72 to 1.73 Å", "Bader_charge_in_r²SCAN_e": 3.13, "against": "the line of Si in the perfect crystal", "shift_eV": {"r²SCAN": -1.2, "HSE06": -1.19, "PBEsol": -1.21}, "agreement_between_methods": "The three methods agree on the sign. They span 0.02 eV, or 2% of their mean size.", "parts_in_r²SCAN_eV": {"initial_state": -1.3, "screening": 0.1}, "alignment_and_images_included_in_r²SCAN_eV": -1.66, "reference_sites_in_r²SCAN": [{"neighbours": "1 O at 1.63 Å and 3 N at 1.72 to 1.73 Å", "Bader_charge_e": 3.13}]}, {"line": "N 1s", "atom": "N4", "which": "the N whose bonds the defect changes most, or one of several such, which is on or near a site of its own, 1.9 Å from the nearest part of the defect", "neighbours_in_r²SCAN": "2 Si at 1.61 Å", "Bader_charge_in_r²SCAN_e": -2.21, "against": "the line of N in the perfect crystal", "shift_eV": {"r²SCAN": -4.71, "HSE06": -4.76, "PBEsol": -4.54}, "agreement_between_methods": "The three methods agree on the sign. They span 0.22 eV, or 5% of their mean size.", "parts_in_r²SCAN_eV": {"initial_state": -4.51, "screening": -0.2}, "alignment_and_images_included_in_r²SCAN_eV": -1.66, "reference_sites_in_r²SCAN": [{"neighbours": "3 Si at 1.72 to 1.73 Å", "Bader_charge_e": -2.31}]}], "structure_in_r²SCAN": {"shape": "One F lies on a 2-fold site of O, with 1 Si at 1.58 Å. A 4-fold site of Si is empty, 1.81 Å from the F.", "largest_force_eV_per_Å": 0.02, "nearest_and_most_shifted_atoms": {"columns": "atom, x, y and z (Å from the defect's middle), Bader charge (e), and initial-state shift (eV; F 1s, N 1s and Si 2p) from its own site in the perfect crystal, or for one of the defect's own atoms from its reference", "rows": ["F1 0.859 0.232 0.174 -0.85 -5.25", "Si2 2.335 -0.216 -0.165 +3.13 -1.30", "N3 -1.097 -1.896 0.570 -2.20 -4.45", "N4 -1.040 -0.323 -2.075 -2.21 -4.51", "N5 -2.038 1.070 0.592 -2.21 -4.39", "N6 3.325 0.999 0.568 -2.31 -1.23", "N7 2.646 -1.735 0.587 -2.31 -1.25", "N8 2.648 -0.381 -1.843 -2.31 -1.22", "Si9 -0.859 -1.869 2.163 +3.10 -2.89", "Si10 -2.068 0.826 -2.550 +3.11 -2.90", "Si11 -0.836 -1.842 -2.576 +3.11 -2.88", "Si12 -2.181 0.855 2.183 +3.10 -2.87", "Si13 -2.082 -2.943 -0.163 +3.10 -2.82", "Si14 -2.210 2.487 -0.166 +3.11 -2.89", "N15 -1.260 -0.384 3.000 -2.31 -2.21", "Si16 2.256 -1.883 2.265 +3.12 -1.44"]}, "references": {"F_O(+1)": "One F lies on a 2-fold site of O, with 2 Si at 1.79 Å."}, "primitive_cell_Å": ["0.0000 0.0000 4.8559", "4.4423 2.7505 0.0000", "-4.4423 2.7505 0.0000"], "supercell_matrix": [[-2, 2, 1], [-2, -2, -1], [0, -2, 1]], "nearest_image_Å": 13.5}, "run_times": ["r²SCAN relaxation in VASP, with core levels and a triplet's single point, 2 runs (159 to 160 atoms): 799 to 1,869 s each on 16 vCPUs (AMD EPYC).", "r²SCAN relaxation of the perfect cell in VASP, with core levels (160 atoms): 292 s on 16 vCPUs (AMD EPYC).", "r²SCAN single point in VASP, and its Bader charges in critic2, 3 runs (159 to 160 atoms): 263 to 421 s each on 16 vCPUs (AMD EPYC).", "r²SCAN single points without a core hole and with each, in VASP, from a semilocal warm-up, 4 runs (159 to 160 atoms): 512 to 924 s each on 16 vCPUs (AMD EPYC).", "HSE06 single point without a core hole, in VASP, from a semilocal warm-up, 3 runs (159 to 160 atoms): 833 to 847 s each on 16 vCPUs (AMD EPYC).", "HSE06 single point with a core hole, in VASP, from a semilocal warm-up, 6 runs (159 to 160 atoms): 675 to 926 s each on 16 vCPUs (AMD EPYC).", "PBEsol single points without a core hole and with each, in VASP, from a semilocal warm-up, 4 runs (159 to 160 atoms): 149 to 487 s each on 16 vCPUs (AMD EPYC).", "PBEsol single point without a core hole, in VASP, from a semilocal warm-up (160 atoms): 70 s on 16 vCPUs (AMD EPYC)."]}